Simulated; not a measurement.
{"formula": "MnRh2Ga3", "space_group": "P4/mmm", "property": "magnetocrystalline anisotropy and orbital moments", "method": {"name": "r²SCAN with spin–orbit coupling, in the projected form, by second variation, summed by tetrahedra", "program": "dft", "known_error": "On 20 ferromagnetic metals in our tests, given their measured structures and orders, it had the measured easy direction for 16 and the anisotropy constant within a factor of two for 10, but another order can reverse its sign. r²SCAN has no unique form for spins that can tilt. On 60 random magnets with small cells, in the DFT code but with smearing, older PAW data and coarser k-meshes, the spin–orbit part in its multicollinear form, which we trust less, differed from the projected form's by a median of 21%, and had the other sign for 6. In the projected form, second variation came within 10% of self-consistent runs for 56 of the 58 of those that had both."}, "notes": ["The anisotropy is for 0 K, and includes the dipolar energy. We haven't tested the orbital moments against measurements.", "An element's sites are numbered as they come in the structure.", "The remaining notes are on the crystal's structure and ground state.", "r²SCAN can give a metal moments that are too large, or that the real one lacks, and can choose the wrong order."], "values": {"anisotropy_constant_MJ_per_m3": 1.18, "anisotropy_energy_meV_per_magnetic_atom": 0.6, "easy_axis": "c", "direction_is_clear_of_the_k_point_error": true, "orbital_moments_μB": {"spins along c": {"Mn": 0.026, "Rh": 0.005}, "spins along a": {"Mn": 0.006, "Rh": 0.005}}}, "structure": {"cell": {"a": 2.938, "c": 9.516}, "sites": [["Mn", "1a", 0, 0, 0], ["Rh", "2g", 0, 0, 0.3382], ["Ga", "1d", 0.5, 0.5, 0.5], ["Ga", "2h", 0.5, 0.5, 0.1731]], "relaxed_in": "r²SCAN", "starting_structure": "a calculated one from the Alexandria database"}, "ground_state": {"method": "r²SCAN", "program": "dft", "energy_above_hull_meV_per_atom": 50, "magnetic_order": "antiferromagnetic"}, "notes_on_the_results": {"notes": ["In the calculated order, spins are parallel out to 9.29 Å, and opposed in all of the Mn–Mn pairs at 9.52 Å and in all at 9.96 Å. The real crystal's pattern can be another.", "Spin–orbit coupling is added to the collinear state by second variation. In r²SCAN the spin moments within atomic spheres are Mn ±3.23, Rh ±0.14, Ga2 ±0.08 μB.", "The easy axis is c. Spins at right angles to it, along a, cost 0.60 meV per magnetic atom more, so K = 1.18 MJ/m³, to within about 0.04 from the k-points and how they are summed.", "In meV per magnetic atom, the energy along a less that along c is made of +0.70 from spin–orbit coupling in second variation with smearing, +0.04 from removing the smearing and −0.14 from the dipolar fields between the atoms (without a sample's shape). Half the change in each element's spin–orbit energy is Mn +0.22, Rh +0.44, Ga +0.03. That splits what two elements cause together equally between them, and would add up to the first part if second order were exact.", "Orbital moments are means over a site's atoms, projected on orthogonalised (Löwdin) atomic orbitals, in second variation, and positive where parallel to the atom's spin.", "The dipolar part is summed over the spin density of the run without spin–orbit coupling. It leaves out each atom's field on itself, taking an atom to be all the points that lie nearest to it.", "In its projected form, r²SCAN sees the spin density only along the direction that is being tested, so a tilt of the spins away from that direction has no exchange field.", "The finest k-mesh has 1,936 points. The directions' energies are summed on it by tetrahedra, which have no smearing but converge more slowly with the k-mesh. The density, the spin and orbital moments and the elements' shares have a Gaussian smearing of 0.1 eV. The PAW data and the cutoff, of 528 eV, are the defaults of the DFT code."]}, "run_times": {"this_property": ["r²SCAN single point (12 atoms, 242 k-points, spin-polarised): 15 s on 4 vCPUs (Intel Xeon).", "NumPy and SciPy, dipolar sum over the spin density: 4 s on 4 vCPUs (Intel Xeon).", "r²SCAN single point with force-theorem magnetic anisotropy, continued from the converged state, 2 runs (12 atoms, 242 k-points, spin-polarised): 74 s and 4.0 min (1,936-point k-mesh for the non-self-consistent bands) on 4 vCPUs (Intel Xeon).", "Together these used 22 vCPU-minutes."]}}